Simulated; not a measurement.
{"formula": "Cu3Mg2SbO6", "space_group": "R-3c", "property": "vacancy", "of": {"defect": "Sb vacancy", "ends_as": "Cu on Sb's site, 4.6 Å from a vacancy of Cu", "charge": 0}, "method": {"name": "r²SCAN supercell, relaxed in a fixed cell", "program": "dft", "known_error": "In 25 pure metals the vacancy's energy was 0.3 eV from the measured one on average and up to 1.1 eV off, and five vacancies other than O's in compounds with a gap were 0.2 to 1.1 eV too low; no alloy or metallic compound was checked, and of magnetic compounds only two oxides, whose O vacancies were 0.3 and 0.9 eV too high."}, "notes": ["It is in a supercell of 96 atoms that repeats every 10.7 Å.", "In the compound the chemical potential of Sb is at most its element's, and wherever it is lower, the vacancy costs less by as much.", "Only the neutral defect was calculated, though in a crystal with a gap a charged one may cost less.", "The values leave out spin–orbit coupling.", "The remaining notes are on the crystal's structure and ground state.", "r²SCAN puts Cu's and Ag's filled d levels too high, so such a compound's gap is typically 0.8 to 1.5 eV too narrow, and can close."], "caution": "Some of these results are doubtful; see the notes after them.", "values": {"formation_energy_with_its_atom_put_in_its_element_eV": 5.33, "the_same_with_no_atom_moved_eV": 11.03, "element_as": "rhombohedral Sb (space group R-3m)", "change_of_net_moment_muB": null}, "structure": {"cell": {"a": 5.351, "c": 34.383}, "sites": [["Cu", "18e", 0.3482, 0, 0.25], ["Mg", "12c", 0, 0, 0.1671], ["Sb", "6b", 0, 0, 0], ["O", "36f", 0.0012, 0.3203, 0.5299]], "relaxed_in": "r²SCAN", "starting_structure": "a calculated one from the Open Quantum Materials Database"}, "ground_state": {"method": "r²SCAN", "program": "dft", "energy_above_hull_meV_per_atom": 0, "magnetic_order": "none"}, "notes_on_the_results": {"notes": ["Relaxing moves the nearest atoms: 6 O by 0.02 Å outwards on average. One Cu atom moves into the empty site and leaves its own, so the defect is an antisite, 4.6 Å from a vacancy of Cu. The distances that shorten by 0.4 Å or more, to under 3.6 Å, are 1 Cu–O from 4.33 to 2.00 Å, 1 Cu–O from 5.63 to 2.01 Å, 2 Cu–O from 6.10 to 2.02 Å, 2 Cu–O from 3.63 to 2.02 Å, 2 Cu–Mg from 5.55 to 2.99 Å, 2 Cu–Mg from 7.08 to 3.00 Å and 4 more, which may include new bonds.", "It has a moment of 1.00 μB. A state with another net moment lies within 0.03 eV of this one, so its moment is unsure. The crystal's gap in r²SCAN is 1.43 eV, and the vacancy leaves 2.0 empty states in it, about 1.0 eV above the valence band, and 3.0 empty states about 0.1 eV above the valence band.", "Many real oxides, nitrides and halides trap a hole on one or two anions beside a cation's vacancy, and a functional without exact exchange tends to spread it. So such a vacancy's empty levels may lie much deeper in the gap, and nothing here shows that it is a shallow acceptor.", "A learned potential (PET-OMat) gave DFT its first guess, and found no other low minimum by pushing the atoms around this vacancy. Three further starting structures for DFT had a new bond between two of the vacancy's anions, or one anion moved into the empty site. Those gave no clearly lower form. The potential also relaxed nearby atoms of other elements into the empty site. Only its lowest result was a further starting structure for DFT, with one Cu moved in from 4.6 Å away, though the nearest Cu lies at 3.4 Å. That led to the lowest form. No run began with a new bond between the anions around the site that the Cu left, which might lower the form with the moved Cu. A form with the site still empty could persist behind a barrier, which wasn't calculated. Such a search can miss a still lower form. Also relaxed: the same site from its first guess, 3.40 eV higher (its largest move is O's 0.31 Å); the same site from a starting structure with bonded anions, 4.89 eV higher (its largest move is O's 0.83 Å and its shortest new contact is O–O at 1.53 Å). Part of that comparison is only on the relaxation's coarser k-points."]}, "run_times": {"this_property": ["The learned potential PET-OMat, relaxations of a supercell with a vacancy (95 atoms, 1 defect position): 71 s on 16 vCPUs (AMD EPYC).", "r²SCAN relaxation in a fixed cell, 10 runs (95 atoms, 9 k-points): from 20 s (6 steps) to 4.2 min (spin-polarised, 5 steps) on 16 vCPUs, summing to 17 min.", "r²SCAN single point, 22 runs (95 atoms, spin-polarised): from 28 s to 3.5 min (both of those: 9 k-points) on 16 vCPUs, summing to 33 min.", "r²SCAN single point, 2 runs (24 atoms): 11 s (36 k-points) and 13 s (64 k-points) on 4 vCPUs (Intel Xeon).", "r²SCAN relaxation in a fixed cell, 4 runs (9 k-points): from 67 s (95 atoms, 5 steps) to 7.0 min (96 atoms, 5 steps) on 16 vCPUs (Intel Xeon), summing to 12 min.", "r²SCAN single point, 6 runs (95 atoms, 9 k-points, spin-polarised): 2.1 to 7.7 min each on 4 vCPUs (Intel Xeon), summing to 32 min.", "r²SCAN single point (95 atoms, 16 k-points, spin-polarised): 7.4 min on 16 vCPUs (Intel Xeon).", "Together these used 21 vCPU-hours.", "Its runs, timed or not, include those on the perfect crystal, but not any shared ones behind its element's energy.", "Besides those, the learned potential PET-OMat, relaxations with an atom of another element moved into the empty site: 14 min on 16 vCPUs (AMD EPYC), for 64 vacancies at once."]}}